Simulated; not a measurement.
{"formula": "CaLaCuAl7", "space_group": "P4mm", "property": "orbital make-up of the electronic states", "method": {"name": "r²SCAN, with Löwdin's projections of the states", "program": "our DFT code", "known_error": "In our tests on 61 crystals, our DFT code and VASP agreed within 0.05 eV on a centre and 1 point on a share nine times in ten, but another choice of orbitals often changes a share by 10 to 60% of itself, and typically moves a centre by 0.1 eV, or by 0.3 for an early metal's d and 0.7 for a metal's p."}, "notes": ["Our DFT code projects the states on free atoms' orbitals, made orthogonal by Löwdin's method, and our own script averages over energy, so counts and shares are approximate.", "A shell's centre is the mean energy of the middle 80% of its filled states, over all its element's atoms, and its marks are the means around their 10% and 90% points. Its count includes its share of the bonds, so a formally empty shell has one too.", "Energies are from the Fermi level, and states are counted down to −12 eV, or −17 for La 5d and Al 3p. A shell may have gaps between its marks, so its centre is a mean and needn't be a level. Weight in a distant band can pull a mark far out, and the centre too.", "Densities of states are of both spins, and are converged to about 5%, except beside narrow peaks and in dips. Those at the Fermi level are averaged over about 0.1 eV, so beside a steep edge they take in its tail.", "The rest of the states lies in shells that aren't named, such as most elements' outer s, or in no orbital, as between the atoms. Most metals' empty p shells aren't projected on, so their neighbours' counts and shares take in part of that weight.", "The empty d shell of Ca is projected on for the shares, and not for the counts.", "The d shells of Ca and La are wide enough to take in part of the neighbours' states, so their weight in the filled states and at the Fermi level can be too high.", "The f shell of La is empty in the free atom, so its count is mixed in from other states, and its weight in the filled states and at the Fermi level depends much on the projection."], "values": {"filled_shells": {"La 5d": {"electrons_per_atom": 2.3, "centre_eV": -2.43, "lower_mark_eV": -6.3, "upper_mark_eV": -0.6}, "La 4f": {"electrons_per_atom": 0.2, "centre_eV": -1.48, "lower_mark_eV": -4.4, "upper_mark_eV": -0.2}, "Cu 3d": {"electrons_per_atom": 9.7, "centre_eV": -3.74, "lower_mark_eV": -4.3, "upper_mark_eV": -3.0}, "Al 3p": {"electrons_per_atom": 2.3, "centre_eV": -3.22, "lower_mark_eV": -7.1, "upper_mark_eV": -0.8}}, "states_at_the_fermi_level_per_eV_per_atom": 0.25, "mean_states_per_eV_per_atom_in_ranges_from_the_fermi_level": {"−1.5 to 0 eV": 0.36, "−0.3 to 0 eV": 0.25, "0 to 0.3 eV": 0.27, "0 to 1.5 eV": 0.46}, "shares_at_the_fermi_level_percent": {"Al 3p": 51, "La 5d": 15, "Ca 3d": 9, "La 4f": 5, "Cu 3d": 2, "the rest": 18}, "states_at_the_fermi_level_per_eV_per_atom_of_its_element": {"Ca 3d": 0.23, "La 5d": 0.38, "La 4f": 0.11, "Cu 3d": 0.053, "Al 3p": 0.18}}, "structure": {"cell": {"a": 4.257, "c": 11.062}, "sites": [["Ca", "1a", 0, 0, 0], ["La", "1b", 0.5, 0.5, 0.4904], ["Cu", "1b", 0.5, 0.5, 0.1194], ["Al", "1a", 0, 0, 0.3795], ["Al", "1a", 0, 0, 0.6104], ["Al", "1b", 0.5, 0.5, 0.9023], ["Al", "2c", 0.5, 0, 0.2329], ["Al", "2c", 0.5, 0, 0.7532]], "relaxed_in": "r²SCAN", "starting_structure": "a calculated one, made by putting other elements into a structure from the Materials Project or the Crystallography Open Database and relaxing it with the learned potential PET-OMat"}, "ground_state": {"method": "r²SCAN", "program": "our DFT code", "energy_above_hull_meV_per_atom": 3, "magnetic_order": "none"}, "notes_on_the_results": {"notes": ["Within 1.5 eV of the Fermi level the density of states, per eV and atom and averaged over about 0.1 eV, is highest (0.62) at +1.05 eV. Within 1.5 eV of the Fermi level it is lowest (0.24) at −0.05 eV."]}, "run_times": {"this_property": ["Our DFT code, r²SCAN single point with density of states, 2 runs (10 atoms, 256 k-points, 1,536-point k-mesh for the density of states): 20 to 21 s each on 16 vCPUs (AMD EPYC).", "Of these, the runs added for the analysis of the shells (methods run: r²SCAN) used 5.6 vCPU-minutes.", "Of these, the runs added for the analysis of the Fermi level (methods run: r²SCAN) used 5.3 vCPU-minutes.", "A calculation may also rest on runs that weren't added for it."]}}